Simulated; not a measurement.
{"formula": "Ga2AlAsTe3", "space_group": "Cm", "property": "surface energy and band edges", "of": {"face": "(0 1 0)", "termination": "Ga2AlAsTe3, with Ga2AlAsTe3 at 2.05 Å beneath it as cut"}, "method": {"name": "r²SCAN+rVV10 on a slab, with HSE06 for the band edges that are marked so", "program": "dft", "known_error": "In our tests on ten faces, ionisation energies were on average 0.4 eV off in HSE06 and 0.8 in r²SCAN, and up to 1.1 and 1.7 too low (MgO), and seven faces' affinities 0.3 and 0.4 eV off on average, and up to 0.9 and 1.2; the surface energy is untested."}, "notes": ["The cut breaks 4.1 Ga–Te (2.66 Å) and 2.1 Al–As (2.50 Å) bonds per nm², for the two new faces together.", "The slab is bare and stoichiometric. A learned potential (PET-OMat) chose its cut and starting positions, from which r²SCAN+rVV10 relaxed it, with its middle held. A reconstruction may have been missed.", "The values leave out spin–orbit coupling."], "caution": "The crystal's structure or ground state is in some doubt; see the notes after the results.", "values": {"surface_energy_J_per_m2": 0.53, "ionisation_energy_eV": 4.67, "electron_affinity_eV": 4.19, "ionisation_energy_hse06_eV": 4.88, "electron_affinity_hse06_eV": 4.04, "gap_at_face_eV": 0.47, "tensile_surface_stress_averaged_over_directions_N_per_m": 0.2, "outer_atoms_move_out_from_slab_middle_A": {"As": 0.1, "Ga": -0.46, "Te": {"least": 0.15, "greatest": 0.8}, "Al": -0.54}}, "structure": {"cell": {"a": 13.682, "b": 4.105, "c": 7.17, "beta": 99.07}, "sites": [["Ga", "2a", 0, 0, 0], ["Ga", "2a", 0.2523, 0, 0.7583], ["Al", "2a", 0.4989, 0, 0.5317], ["As", "2a", 0.0681, 0, 0.7024], ["Te", "2a", 0.311, 0, 0.4396], ["Te", "2a", 0.5772, 0, 0.2088], ["Te", "2a", 0.8075, 0, 0.9878]], "relaxed_in": "r²SCAN+rVV10", "starting_structure": "a calculated one, made by putting other elements into a structure from the Materials Project or the Crystallography Open Database and relaxing it with the learned potential PET-OMat", "slab": {"atoms": 56, "thickness_A": 16.4, "surface_cell": {"a": 7.17, "b": 13.68, "gamma": 80.9}}}, "ground_state": {"method": "r²SCAN+rVV10", "program": "dft", "energy_above_hull_meV_per_atom": 23, "magnetic_order": "none"}, "notes_on_the_results": {"notes": ["The remaining notes are on the crystal's structure and ground state.", "In r²SCAN+rVV10, a gap as narrow as this crystal's is often half the real one, or less."]}, "run_times": {"this_property": ["The learned potential PET-OMat, first guess at the structure, which DFT may not use (7 atoms): 12 s on 4 vCPUs (Intel Xeon).", "The learned potential PET-OMat, screening and relaxations of candidate slabs, 3 runs (at most 128 atoms): from 40 s (1 face) to 4.6 min (15 faces) on 16 vCPUs (AMD EPYC), summing to 6.0 min.", "r²SCAN+rVV10 relaxation in a fixed cell, 6 runs (cell with vacuum): from 21 s (14 atoms, 24 k-points, 6 steps) to 95 s (35 atoms, 8 k-points, 6 steps) on 16 vCPUs (AMD EPYC), summing to 5.4 min.", "r²SCAN+rVV10 single point, 16 runs: from 13 s (21 atoms, 28 k-points, cell with vacuum) to 3.2 min (42 atoms, 56 k-points, cell with vacuum) on 16 vCPUs, summing to 12 min.", "r²SCAN+rVV10 single point, 3 runs: from 25 s (14 atoms, 15 k-points, cell with vacuum) to 26 s (7 atoms, 140 k-points) on 4 vCPUs (AMD EPYC), summing to 77 s.", "r²SCAN+rVV10 single point, 3 runs: from 23 s (7 atoms, 204 k-points) to 2.6 min (28 atoms, 16 k-points, cell with vacuum) on 4 vCPUs, summing to 3.7 min.", "r²SCAN+rVV10 single point, 2 runs (7 atoms, 1,120 k-points): 39 to 54 s each on 16 vCPUs.", "r²SCAN+rVV10 single point with band energies, 2 runs (cell with vacuum): 70 s (42 atoms, 16 k-points, bands at 20 k-points) and 1.9 min (56 atoms, 12 k-points, bands at 17 k-points) on 16 vCPUs (AMD EPYC).", "r²SCAN+rVV10 single point with band energies, 2 runs (7 atoms, bands at 1 k-point): 15 s (80 k-points) and 15 s (96 k-points) on 4 vCPUs (AMD EPYC).", "HSE06 single point with band energies (7 atoms, 80 k-points, bands at 3 k-points): 26 s on 16 vCPUs (AMD EPYC).", "HSE06 single point, 3 runs (cell with vacuum): from 32 s (14 atoms, 15 k-points) to 2.6 min (35 atoms, 6 k-points) on 16 vCPUs (AMD EPYC), summing to 4.6 min.", "r²SCAN+rVV10 relaxation in a fixed cell (28 atoms, 12 k-points, cell with vacuum, 5 steps): 5 s on one H100 GPU.", "Together these used 9.3 vCPU-hours and 5 s of an H100.", "These runs were for 5 cuts of its faces together."]}}